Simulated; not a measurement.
{"formula": "LiAuO2", "space_group": "I4_122", "property": "refractive index and optical absorption", "method": {"name": "r²SCAN by independent particles, moved to HSE06's gap, without excitons, local fields, phonons or spin–orbit coupling", "program": "dft", "known_error": "In our tests on 54 crystals with direct gaps over 1.2 eV, it missed the refractive index measured below the gap by 3% on average, while Abbe numbers were about a quarter too high, and absorption near the edge was often only half the measured."}, "notes": ["If p, d or f levels of Au form a band edge, spin–orbit coupling mixes them, which can brighten a weak or forbidden transition, though not one that parity forbids.", "If this gap lies between the filled and the empty d levels of Au, excitations within that shell can absorb light far below it.", "The onsets share the error of HSE06's gap. In our one test on a compound with trivalent Cu, Ag or Au, the mixed-valent AgO, HSE06's gap was a few tenths of an eV narrower than the measured one, though it often overstates other metals' gaps between d levels.", "Coordinates of k are in the reciprocal axes of the conventional cell.", "The remaining notes are on the crystal's structure and ground state.", "In our tests on compounds of Rh, Ir, Pd, Pt or Au with oxygen or a halogen, the gap in r²SCAN was typically 30 to 50% narrower than HSE06's, which may itself be too wide.", "With spin–orbit coupling a gap in r²SCAN is usually too narrow, so it needn't be nearer the real one than the gap without."], "caution": "Some of these results are doubtful; see the notes after them.", "structure": {"cell": {"a": 4.211, "c": 10.593}, "sites": [["Li", "4a", 0, 0, 0], ["Au", "4b", 0, 0, 0.5], ["O", "8f", 0.7538, 0.25, 0.125]], "relaxed_in": "r²SCAN", "starting_structure": "a calculated one from the Materials Project"}, "values": {"refractive_index_at_long_wavelengths": 2.33, "electronic_permittivity": 5.42, "refractive_index_at_589_nm": 2.45, "refractive_index_at_589_nm_by_polarisation": {"across c": 2.32, "along c": 2.68}, "birefringence_at_long_wavelengths": 0.294, "birefringence_at_589_nm": 0.354, "abbe_number": 14, "onset_of_direct_absorption_at_1_per_μm_eV": 3.32, "onset_above_band_gap_eV": 0.08, "onset_of_direct_absorption_at_10_per_μm_eV": 3.84, "direct_absorption_at_589_nm_per_μm": 0, "efficiency_of_an_ideal_solar_cell_0.5_μm_thick_by_direct_absorption_percent": 2.1}, "ground_state": {"method": "r²SCAN", "program": "dft", "energy_above_hull_meV_per_atom": 17, "magnetic_order": "none"}, "notes_on_the_results": {"notes": ["Every transition is moved up by 1.26 eV, which makes the least direct gap 3.24 eV, as in HSE06. That is also its band gap.", "The transition across r²SCAN's least direct gap, at a point near k = (0.33, 0, 1), is weak: its Kane energy 2|p|²/m is 0.02 eV, as a mean over polarisations (0.01 across c and 0.05 along c). The first transition at that point whose mean Kane energy is 1 eV or more lies 0.59 eV higher.", "The polarisations' onsets lie close together: their spread, from where one reaches 1 per μm to where all do, is 0.06 eV.", "Up to 10 eV, the mean ε₂, smoothed by 0.1 eV, has peaks of 4.8 at 4.2 eV, 11 at 5.4 eV and 4.5 at 9.6 eV.", "Spin–orbit coupling, which is left out, narrows the least direct gap by 0.18 eV, and may move the onsets by as much.", "In hindsight, the test on AgO probably shows no error of HSE06's.", "The remaining notes are on the crystal's structure and ground state.", "The crystal lies 17 meV per atom above another structure of this formula, one built by analogy with a form of LiAgO₂, in space group P4_2/mmc."]}, "run_times": {"this_property": ["HSE06 single point with band energies (8 atoms, 147 k-points, bands at 5 k-points): 17 s on 16 vCPUs (AMD EPYC).", "r²SCAN single point with independent-particle optics (8 atoms, 200 k-points, 100-point k-mesh for the optics, 57 bands, k·p interpolation between the k-points): 18 s on 4 vCPUs (AMD EPYC).", "r²SCAN single point with independent-particle optics (8 atoms, 200 k-points, 1 k-point for the optics, 12 empty bands): 8 s on 4 vCPUs (AMD EPYC).", "Together these used 6.3 vCPU-minutes."]}}